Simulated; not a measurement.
{"formula": "Al(OH)3", "space_group": "P2_12_12_1", "property": "Raman spectrum", "method": {"name": "harmonic modes at Γ, from force constants, Born charges and Raman tensors by perturbation theory in r²SCAN, with Placzek's formula for a powder's areas at 532 nm and 300 K, off resonance", "program": "The DFT code, with our own scripts for the modes, their symmetries and their areas", "known_error": "In our tests on 40 insulators, half of 110 measured Raman lines were met within 1.4%, and nine in ten within 7%; the line of largest area was the one that is measured strongest in 8 of 10 crystals (whose spectra we took from memory), and no efficiency was set against a measured one."}, "notes": ["Strongest means of largest area. Widths aren't calculated, and a narrow line may stand taller.", "Only a few kinds of bond are examined in naming a mode's motion, so it may also stretch others.", "Stability away from Γ wasn't calculated.", "The remaining notes are on the crystal's structure and ground state.", "The gap in r²SCAN is typically 20 to 30% too narrow, by our tests."], "structure": {"cell": {"a": 5.055, "b": 5.12, "c": 7.238}, "sites": [["Al", "4a", 0.2477, -0.0002, 0.4995], ["O", "4a", 0.07, 0.3163, 0.4373], ["O", "4a", 0.0826, 0.3194, 0.0569], ["O", "4a", 0.1352, 0.0357, 0.75], ["H", "4a", 0.0362, 0.1987, 0.7531], ["H", "4a", 0.0779, 0.3294, 0.3017], ["H", "4a", 0.2112, 0.4556, 0.0222]], "relaxed_in": "r²SCAN", "starting_structure": "a calculated one from the Materials Project"}, "values": {"lines_allowed_by_symmetry": 81, "strongest_line_cm-1": 3226, "strongest_line_percent_of_area": 41, "strongest_line_efficiency_1e-9_per_cm_per_sr": 110, "total_efficiency_1e-9_per_cm_per_sr": 270, "lines": [{"frequency_cm-1": 167, "symmetry": "B1", "area_percent_of_strongest": "<1", "kinetic_energy_and_motion": "O 57%, Al 41%; shifts OH groups"}, {"frequency_cm-1": 183, "symmetry": "A", "area_percent_of_strongest": "<1", "kinetic_energy_and_motion": "O 54%, Al 44%; shifts OH groups"}, {"frequency_cm-1": 212, "symmetry": "B1", "area_percent_of_strongest": 3, "kinetic_energy_and_motion": "O 88%; shifts OH groups"}, {"frequency_cm-1": 247, "symmetry": "A", "area_percent_of_strongest": 1, "kinetic_energy_and_motion": "O 82%; shifts OH groups"}, {"frequency_cm-1": 253, "symmetry": "B3", "area_percent_of_strongest": "<1", "kinetic_energy_and_motion": "O 67%, Al 26%; shifts OH groups"}, {"frequency_cm-1": 258, "symmetry": "B2", "area_percent_of_strongest": "<1", "kinetic_energy_and_motion": "O 82%; shifts OH groups"}, {"frequency_cm-1": 288, "symmetry": "A", "area_percent_of_strongest": 5, "kinetic_energy_and_motion": "O 81%; shifts OH groups"}, {"frequency_cm-1": 291, "symmetry": "A", "area_percent_of_strongest": "<1", "kinetic_energy_and_motion": "Al 74%, O 24%"}, {"frequency_cm-1": 298, "symmetry": "B3", "area_percent_of_strongest": "<1", "kinetic_energy_and_motion": "O 88%; shifts OH groups"}, {"frequency_cm-1": 305, "symmetry": "A", "area_percent_of_strongest": 2, "kinetic_energy_and_motion": "O 88%; shifts OH groups"}, {"frequency_cm-1": 309, "symmetry": "B3", "area_percent_of_strongest": "<1", "kinetic_energy_and_motion": "O 83%; shifts OH groups"}, {"frequency_cm-1": 315, "symmetry": "B2", "area_percent_of_strongest": "<1", "kinetic_energy_and_motion": "O 73%, Al 21%; shifts OH groups"}, {"frequency_cm-1": 327, "symmetry": "B2", "area_percent_of_strongest": "<1", "kinetic_energy_and_motion": "Al 50%, O 43%"}, {"frequency_cm-1": 336, "symmetry": "A", "area_percent_of_strongest": 18, "kinetic_energy_and_motion": "O 91%; shifts OH groups"}, {"frequency_cm-1": 338, "symmetry": "B1", "area_percent_of_strongest": "<1", "kinetic_energy_and_motion": "Al 76%, O 20%"}, {"frequency_cm-1": 342, "symmetry": "B3", "area_percent_of_strongest": "<1", "kinetic_energy_and_motion": "O 92%; shifts OH groups"}, {"frequency_cm-1": 344, "symmetry": "B2", "area_percent_of_strongest": "<1", "kinetic_energy_and_motion": "O 88%; shifts OH groups"}, {"frequency_cm-1": 363, "symmetry": "B1", "area_percent_of_strongest": "<1", "kinetic_energy_and_motion": "O 85%; shifts OH groups"}, {"frequency_cm-1": 368, "symmetry": "B3", "area_percent_of_strongest": "<1", "kinetic_energy_and_motion": "Al 63%, O 31%"}, {"frequency_cm-1": 371, "symmetry": "A", "area_percent_of_strongest": "<1", "kinetic_energy_and_motion": "Al 54%, O 42%"}, {"frequency_cm-1": 384, "symmetry": "B2", "area_percent_of_strongest": "<1", "kinetic_energy_and_motion": "O 65%, Al 26%; shifts OH groups"}, {"frequency_cm-1": 388, "symmetry": "B1", "area_percent_of_strongest": "<1", "kinetic_energy_and_motion": "O 61%, Al 34%; shifts OH groups"}, {"frequency_cm-1": 398, "symmetry": "B3", "area_percent_of_strongest": "<1", "kinetic_energy_and_motion": "O 80%; shifts OH groups"}, {"frequency_cm-1": 418, "symmetry": "B1", "area_percent_of_strongest": "<1", "kinetic_energy_and_motion": "O 71%, Al 21%; shifts OH groups"}, {"frequency_cm-1": 427, "symmetry": "A", "area_percent_of_strongest": 1, "kinetic_energy_and_motion": "O 75%, Al 20%; shifts OH groups"}, {"frequency_cm-1": 455, "symmetry": "B2", "area_percent_of_strongest": "<1", "kinetic_energy_and_motion": "O 91%; shifts OH groups"}, {"frequency_cm-1": 458, "symmetry": "A", "area_percent_of_strongest": "<1", "kinetic_energy_and_motion": "O 88%; shifts OH groups"}, {"frequency_cm-1": 459, "symmetry": "B3", "area_percent_of_strongest": "<1", "kinetic_energy_and_motion": "O 97%; shifts OH groups"}, {"frequency_cm-1": 471, "symmetry": "B2", "area_percent_of_strongest": "<1", "kinetic_energy_and_motion": "O 83%; shifts OH groups"}, {"frequency_cm-1": 481, "symmetry": "B1", "area_percent_of_strongest": "<1", "kinetic_energy_and_motion": "O 94%; shifts OH groups"}, {"frequency_cm-1": 493, "symmetry": "B3", "area_percent_of_strongest": "<1", "kinetic_energy_and_motion": "Al 62%, O 35%; stretches Al–O"}, {"frequency_cm-1": 506, "symmetry": "A", "area_percent_of_strongest": "<1", "kinetic_energy_and_motion": "O 63%, Al 30%; shifts OH groups"}, {"frequency_cm-1": 520, "symmetry": "B2", "area_percent_of_strongest": "<1", "kinetic_energy_and_motion": "O 45%, Al 37%, H 18%; stretches Al–O"}, {"frequency_cm-1": 534, "symmetry": "B1", "area_percent_of_strongest": "<1", "kinetic_energy_and_motion": "O 72%, Al 23%; shifts OH groups"}, {"frequency_cm-1": 551, "symmetry": "B3", "area_percent_of_strongest": "<1", "kinetic_energy_and_motion": "Al 54%, O 39%; stretches Al–O"}, {"frequency_cm-1": 560, "symmetry": "B2", "area_percent_of_strongest": "<1", "kinetic_energy_and_motion": "Al 41%, O 38%, H 21%; stretches Al–O"}, {"frequency_cm-1": 576, "symmetry": "B3", "area_percent_of_strongest": "<1", "kinetic_energy_and_motion": "O 89%; shifts OH groups"}, {"frequency_cm-1": 576, "symmetry": "B1", "area_percent_of_strongest": "<1", "kinetic_energy_and_motion": "O 64%, Al 32%; shifts OH groups"}, {"frequency_cm-1": 578, "symmetry": "B2", "area_percent_of_strongest": "<1", "kinetic_energy_and_motion": "O 65%, Al 21%; shifts OH groups"}, {"frequency_cm-1": 586, "symmetry": "A", "area_percent_of_strongest": "<1", "kinetic_energy_and_motion": "O 76%, Al 21%; shifts OH groups"}, {"frequency_cm-1": 609, "symmetry": "B1", "area_percent_of_strongest": "<1", "kinetic_energy_and_motion": "O 79%, Al 18%; shifts OH groups"}, {"frequency_cm-1": 610, "symmetry": "B1", "area_percent_of_strongest": "<1", "kinetic_energy_and_motion": "O 93%; shifts OH groups"}, {"frequency_cm-1": 613, "symmetry": "A", "area_percent_of_strongest": "<1", "kinetic_energy_and_motion": "O 79%, Al 18%; shifts OH groups"}, {"frequency_cm-1": 613, "symmetry": "B3", "area_percent_of_strongest": "<1", "kinetic_energy_and_motion": "O 77%, Al 19%; shifts OH groups"}, {"frequency_cm-1": 621, "symmetry": "A", "area_percent_of_strongest": "<1", "kinetic_energy_and_motion": "H 82%, O 17%; turns OH groups"}, {"frequency_cm-1": 658, "symmetry": "B2", "area_percent_of_strongest": "<1", "kinetic_energy_and_motion": "O 69%, H 26%; shifts OH groups"}, {"frequency_cm-1": 667, "symmetry": "B2", "area_percent_of_strongest": "<1", "kinetic_energy_and_motion": "O 49%, H 36%, Al 15%; stretches Al–O"}, {"frequency_cm-1": 713, "symmetry": "B3", "area_percent_of_strongest": "<1", "kinetic_energy_and_motion": "H 87%; turns OH groups"}, {"frequency_cm-1": 738, "symmetry": "B3", "area_percent_of_strongest": "<1", "kinetic_energy_and_motion": "H 88%; turns OH groups"}, {"frequency_cm-1": 747, "symmetry": "B1", "area_percent_of_strongest": 1, "kinetic_energy_and_motion": "H 92%; turns OH groups"}, {"frequency_cm-1": 817, "symmetry": "B2", "area_percent_of_strongest": "<1", "kinetic_energy_and_motion": "H 73%; turns OH groups"}, {"frequency_cm-1": 863, "symmetry": "A", "area_percent_of_strongest": "<1", "kinetic_energy_and_motion": "H 95%; turns OH groups"}, {"frequency_cm-1": 903, "symmetry": "B1", "area_percent_of_strongest": "<1", "kinetic_energy_and_motion": "H 92%; turns OH groups"}, {"frequency_cm-1": 918, "symmetry": "A", "area_percent_of_strongest": "<1", "kinetic_energy_and_motion": "H 93%; turns OH groups"}, {"frequency_cm-1": 952, "symmetry": "B1", "area_percent_of_strongest": "<1", "kinetic_energy_and_motion": "H 92%; turns OH groups"}, {"frequency_cm-1": 1041, "symmetry": "B2", "area_percent_of_strongest": "<1", "kinetic_energy_and_motion": "H 92%; turns OH groups"}, {"frequency_cm-1": 1133, "symmetry": "B3", "area_percent_of_strongest": "<1", "kinetic_energy_and_motion": "H 95%; turns OH groups"}, {"frequency_cm-1": 1153, "symmetry": "B1", "area_percent_of_strongest": "<1", "kinetic_energy_and_motion": "H 93%; turns OH groups"}, {"frequency_cm-1": 1157, "symmetry": "A", "area_percent_of_strongest": "<1", "kinetic_energy_and_motion": "H 97%; turns OH groups"}, {"frequency_cm-1": 1158, "symmetry": "B2", "area_percent_of_strongest": "<1", "kinetic_energy_and_motion": "H 97%; turns OH groups"}, {"frequency_cm-1": 1176, "symmetry": "B3", "area_percent_of_strongest": "<1", "kinetic_energy_and_motion": "H 92%; turns OH groups"}, {"frequency_cm-1": 1214, "symmetry": "B2", "area_percent_of_strongest": "<1", "kinetic_energy_and_motion": "H 97%; turns OH groups"}, {"frequency_cm-1": 1224, "symmetry": "A", "area_percent_of_strongest": "<1", "kinetic_energy_and_motion": "H 95%; turns OH groups"}, {"frequency_cm-1": 1245, "symmetry": "B1", "area_percent_of_strongest": "<1", "kinetic_energy_and_motion": "H 95%; turns OH groups"}, {"frequency_cm-1": 1262, "symmetry": "B2", "area_percent_of_strongest": "<1", "kinetic_energy_and_motion": "H 94%; turns OH groups"}, {"frequency_cm-1": 1263, "symmetry": "B1", "area_percent_of_strongest": "<1", "kinetic_energy_and_motion": "H 94%; turns OH groups"}, {"frequency_cm-1": 1273, "symmetry": "B3", "area_percent_of_strongest": "<1", "kinetic_energy_and_motion": "H 93%; turns OH groups"}, {"frequency_cm-1": 1277, "symmetry": "B3", "area_percent_of_strongest": "<1", "kinetic_energy_and_motion": "H 95%; turns OH groups"}, {"frequency_cm-1": 1292, "symmetry": "A", "area_percent_of_strongest": "<1", "kinetic_energy_and_motion": "H 94%; turns OH groups"}, {"frequency_cm-1": 3225, "symmetry": "B1", "area_percent_of_strongest": 5, "kinetic_energy_and_motion": "H 94%; stretches O–H"}, {"frequency_cm-1": 3226, "symmetry": "A", "area_percent_of_strongest": 100, "kinetic_energy_and_motion": "H 94%; stretches O–H"}, {"frequency_cm-1": 3308, "symmetry": "B3", "area_percent_of_strongest": 2, "kinetic_energy_and_motion": "H 94%; stretches O–H"}, {"frequency_cm-1": 3312, "symmetry": "B2", "area_percent_of_strongest": "<1", "kinetic_energy_and_motion": "H 94%; stretches O–H"}, {"frequency_cm-1": 3316, "symmetry": "B2", "area_percent_of_strongest": 2, "kinetic_energy_and_motion": "H 94%; stretches O–H"}, {"frequency_cm-1": 3378, "symmetry": "B3", "area_percent_of_strongest": "<1", "kinetic_energy_and_motion": "H 94%; stretches O–H"}, {"frequency_cm-1": 3381, "symmetry": "A", "area_percent_of_strongest": 29, "kinetic_energy_and_motion": "H 94%; stretches O–H"}, {"frequency_cm-1": 3386, "symmetry": "B1", "area_percent_of_strongest": 3, "kinetic_energy_and_motion": "H 94%; stretches O–H"}, {"frequency_cm-1": 3521, "symmetry": "A", "area_percent_of_strongest": 54, "kinetic_energy_and_motion": "H 94%; stretches O–H"}, {"frequency_cm-1": 3521, "symmetry": "B2", "area_percent_of_strongest": "<1", "kinetic_energy_and_motion": "H 94%; stretches O–H"}, {"frequency_cm-1": 3603, "symmetry": "B1", "area_percent_of_strongest": 11, "kinetic_energy_and_motion": "H 94%; stretches O–H"}, {"frequency_cm-1": 3603, "symmetry": "B3", "area_percent_of_strongest": "<1", "kinetic_energy_and_motion": "H 94%; stretches O–H"}], "optical_modes_by_where_symmetry_allows_them": {"Raman": "21A", "Raman and infrared": "20B1 + 20B2 + 20B3"}, "mean_electronic_permittivity": 2.7}, "ground_state": {"method": "r²SCAN", "program": "dft", "energy_above_hull_meV_per_atom": 0, "magnetic_order": "none"}, "notes_on_the_results": {"notes": ["In the vibration at 3226 cm⁻¹, with the largest move of an atom taken as 0.1 Å, the first-order changes of length include 0.00 to +0.11 Å for O–H (0.97 to 0.99 Å long).", "For the three strongest lines, the sites with at least 15% of the kinetic energy are: H3 (54%) and H2 (40%) in the A line at 3226 cm⁻¹; H1 (94%) in the A line at 3521 cm⁻¹; H2 (54%) and H3 (40%) in the A line at 3381 cm⁻¹. An element's sites are numbered in the structure's order.", "Polar modes are given at their transverse frequencies, with only the Raman area that is scattered within about 15 cm⁻¹ of those. Their longitudinal and oblique waves scatter at other frequencies, up to 3614 cm⁻¹, and are left out of the lines, the total and the shares."]}, "run_times": {"this_property": ["r²SCAN DFPT Γ-point phonons, permittivity and Born charges with their ground state (28 atoms, 72 k-points, further k-points of its own for the field's response): 46 s on 16 vCPUs (AMD EPYC).", "r²SCAN DFPT Raman tensors and χ⁽²⁾ with their ground state (28 atoms, 3×3×3 k-mesh, 60-point k-mesh for the density and further k-points of its own for the field's response): 19 s on 16 vCPUs (AMD EPYC).", "Together these used 17 vCPU-minutes."]}}